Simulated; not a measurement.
{"formula": "C14H20O8", "space_group": "C2", "property": "refractive index and optical absorption", "method": {"name": "r²SCAN+rVV10 by independent particles, moved to HSE06's gap, without excitons, local fields, phonons or spin–orbit coupling", "program": "dft", "known_error": "In our tests on three crystals of molecules or rare-gas atoms the refractive index was 6 to 9% too high, partly because their relaxed cells are denser than the measured ones."}, "notes": ["The onsets rest on HSE06's gap, which is too narrow in such crystals, and leave out excitons, which lower a real edge and so take back much of that error, or reverse it. In our two tests, that gap lay 0.3 and 0.4 eV above the measured edge of absorption.", "Coordinates of k are in the reciprocal axes of the conventional cell.", "The remaining notes are on the crystal's structure and ground state.", "In a crystal of molecules, the gap in r²SCAN+rVV10 was typically 35 to 45% narrower than by G₀W₀ in our tests."], "values": {"refractive_index_at_long_wavelengths": 1.57, "electronic_permittivity": 2.46, "refractive_index_at_589_nm": 1.58, "refractive_index_at_589_nm_by_polarisation": {"along b": 1.55, "at 36° from a": 1.59, "at 32° from c": 1.6}, "birefringence_at_long_wavelengths": 0.051, "birefringence_at_589_nm": 0.054, "abbe_number": 70, "onset_of_direct_absorption_at_1_per_μm_eV": 6.83, "onset_above_band_gap_eV": 0.46, "onset_of_direct_absorption_at_10_per_μm_eV": 7.89, "direct_absorption_at_589_nm_per_μm": 0, "efficiency_of_an_ideal_solar_cell_0.5_μm_thick_by_direct_absorption_percent": 0.0}, "structure": {"cell": {"a": 16.671, "b": 5.097, "c": 8.366, "beta": 93.39}, "sites": [["C", "4c", -0.0019, -0.0206, 0.255], ["C", "4c", 0.087, 0, 0.691], ["C", "4c", 0.1154, 0.2828, 0.6599], ["C", "4c", 0.118, 0.0389, 0.423], ["C", "4c", 0.1511, 0.5146, 0.0741], ["C", "4c", 0.1599, 0.4039, 0.802], ["C", "4c", 0.1636, 0.2557, 0.5118], ["H", "4c", -0.0023, 0.0292, 0.1276], ["H", "4c", 0.0183, 0.7764, 0.2716], ["H", "4c", 0.0623, 0.4032, 0.6307], ["H", "4c", 0.1083, 0.4795, 0.1647], ["H", "4c", 0.1273, 0.9038, 0.7816], ["H", "4c", 0.1527, 0.9269, 0.3397], ["H", "4c", 0.1647, 0.4365, 0.443], ["H", "4c", 0.1619, 0.7236, 0.0576], ["H", "4c", 0.2077, 0.4153, 0.1064], ["H", "4c", 0.2251, 0.1928, 0.5429], ["O", "4c", 0.0505, 0.1555, 0.3413], ["O", "4c", 0.0951, 0.8628, 0.5426], ["O", "4c", 0.1145, 0.4023, 0.9292], ["O", "4c", 0.2272, 0.495, 0.8051]], "relaxed_in": "r²SCAN+rVV10", "starting_structure": "a measured one from the Crystallography Open Database"}, "ground_state": {"method": "r²SCAN+rVV10", "program": "dft", "energy_above_hull_meV_per_atom": 222, "magnetic_order": "none"}, "notes_on_the_results": {"notes": ["Every transition is moved up by 1.35 eV, which makes the least direct gap 6.42 eV, as in HSE06. The band gap in HSE06 is 6.36 eV, and without phonons nothing is absorbed between the two.", "The transition across r²SCAN+rVV10's least direct gap, at a point near k = (0, 0.29, 0), is weak: its Kane energy 2|p|²/m is 0.01 eV, as a mean over polarisations. The first transition at that point whose mean Kane energy is 1 eV or more lies 1.78 eV higher.", "Direct absorption that is under 1 per μm, but can still matter in a thick piece, begins at the least direct gap of 6.42 eV.", "Some polarisation reaches 1 per μm at 6.81 eV, and at 7.22 eV all of them do, a spread of 0.41 eV. The first polarisation lies at 32° from a and the last at 42° from c, 76° apart.", "Up to 13 eV, the mean ε₂, smoothed by 0.1 eV, has peaks of 2.4 at 8.2 eV and 1.0 at 8.8 eV.", "The remaining notes are on the crystal's structure and ground state.", "Its volume ends 6% smaller than in the measured structure from which it began. The calculation leaves out thermal and zero-point expansion."]}, "run_times": {"this_property": ["HSE06 single point with band energies (42 atoms, 16 k-points, bands at 7 k-points): 34 s on 16 vCPUs (Intel Xeon).", "r²SCAN+rVV10 single point with independent-particle optics (42 atoms, 48 k-points, 155 bands, k·p interpolation between the k-points): 28 s on 16 vCPUs (AMD EPYC).", "r²SCAN+rVV10 single point with independent-particle optics (42 atoms, 48 k-points, 1 k-point for the optics, 65 empty bands): 21 s on 16 vCPUs (AMD EPYC).", "Together these used 22 vCPU-minutes."]}}